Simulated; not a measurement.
{"film": "amorphous Ga–Zn oxide (Ga:Zn = 2:1)", "defect": "one H in an oxygen vacancy", "method": "Plane-wave PAW DFT in VASP 6.6.1, with the potentials In_d, Ga_d_GW, Zn, O and H, at 450 eV, in a periodic amorphous cell of about 72 metal atoms, made self-consistent at the one k-point (¼, ¼, ¼). Each run begins with a rough one in PBEsol, which in a charged cell gives a BRMIX warning, as it starts from neutral atoms. Every run is a single point at a structure that r²SCAN relaxed in our DFT code, in a cell that a learned potential had quenched. A defect's structure is a minimum from a search about one site. It needn't be the lowest there, nor its charge the stable one. The cell has one defect for about 100 O, and a uniform background cancels any charge. Its O are matched to the perfect film's by the least movement, which also names any vacant site, and a distance from the defect is from the nearest of that site and its H. r²SCAN and LAK are meta-GGAs, and HSE06 is a screened hybrid. A shift is a core electron's binding energy, as XPS sees it, less its element's mean in the perfect cell. An initial-state shift has no hole, and is that of the depth of r²SCAN's 1s level, for the metals too. A shift with the hole comes from the cost in total energy of taking an electron from one atom's O 1s, In 3d, Ga 2p or Zn 2p shell and out of the cell, while the valence electrons relax, without spin, and the atoms and the other core electrons are held. That cost less the 1s level's depth is set against its mean over eight O, or two atoms of that metal, drawn at random from the perfect cell, and the difference is added to the initial-state shift. A defect's cell is aligned with the perfect one on the levels of the half of the atoms that lie furthest from the defect. The atoms described are any hydroxyl's O, the nearest metal to any H on metal and, where electrons are trapped, the nearby metal or pair of metals whose spheres gain most s electrons in r²SCAN. Beside an H, those must also match the metals that hold the electrons in our DFT code. If that leaves no O or no metal, the most changed one is added, which is that within 4 Å whose 1s level the defect moves most, up or down. In, Ga and Zn count as bonded to O within 2.65, 2.35 and 2.5 Å, and to H within 2.45, 2.2 and 2.25, and H to O within 1.3.", "film's_making": "The film is modelled by 8 cubic, periodic and stoichiometric cells of 168 atoms, with no surface and no hydrogen of their own. A learned potential cooled each from a melt, at 10 K/ps from 1,900 to 700 K, at no pressure. r²SCAN relaxed the cells to zero pressure, though a cube keeps a shear stress of about 1 GPa, and aged them: it put a vacancy (neutral, and +2) or a proton at each O, or a hydride beside each metal atom, relaxed, undid that and relaxed again, and kept any form that was over 0.04 eV lower with no O–O or metal–metal bond. A wider search can still find lower ones. A sputtered or ALD film isn't made so, and its structure may differ.", "known_errors": "An initial-state shift can have the wrong sign beside a defect: in our first 450 or so defects, r²SCAN's hole added 0.4 to 1.0 eV at a hydroxyl, and took 0.3 to 1.0 eV from a metal with trapped electrons, 0.2 ± 0.1 from a hydride's metal and 0.1 ± 0.2 from an O beside a vacancy. Beside a charged defect that was alone, with no free carriers, the shifts would be roughly 0.2 eV higher for each positive charge and lower for each negative one, which can be 100% of them, and that isn't added. The few drawn atoms leave the zero of the shifts with a hole unsure by about 0.04 eV, or 8% of a shift of 0.5 eV. In five defects' cells, a cutoff of 600 eV or four k-points moved r²SCAN's shifts by at most 0.01 eV, or 2% of their mean size. Between gases, such shifts were within about 5% of those of PySCF with all electrons, though each metal had only two or three gases. No larger cell was tried, and no second code has repeated a film.", "lab_check": "Against hydroxyls' measured O 1s shifts in eight crystalline hydroxides and oxyhydroxides, r²SCAN's were 14% (0.16 eV) off on average, mostly too small, which passes our bar of 25%. LAK's and HSE06's were 12% off. In amorphous InGaZnO₄, ZnGa₂O₄ and ZnAl₂O₄, seven separations of O 1s from a metal's line, less the same in that metal's own oxide, were 92% (0.23 eV) off in r²SCAN, which misses that bar, though the sources themselves scatter by 0.1 to 0.3 eV. The shifts of metal–metal bonds in GaSe and InSe had the right sign and were 33% too small, but are too few for a test. No shift at a vacancy or a hydride was checked.", "series": "XPS shifts: single H atoms in oxygen vacancies in amorphous Ga–Zn oxide (Ga:Zn = 2:1)", "cell": {"name": "cell 6, site 79, from a later search", "atoms_with_no_defect": "Ga48 Zn24 O96", "side_Å": 12.84, "film's_density_g/cm³": 5.08}, "charge": "+1", "hydrogen_is": "H on metal", "metals_about_the_vacant_site_in_the_perfect_film": "Ga2Zn", "atoms_within_4_Å_of_the_defect_or_described_below,_by_their_numbers_in_this_cell,_xyz_in_Å": "the vacant site: 0.35 -0.30 3.35; H 167: 0.00 0.00 0.00; Ga 40: 1.45 -0.53 0.16; O 131: -0.70 -1.26 4.14; O 128: 0.17 0.91 2.23; Ga 35: -1.31 0.01 2.91; Ga 20: 1.44 1.31 3.61; Zn 52: 1.04 -1.84 4.59; Ga 24: 0.14 2.07 0.61; O 106: 2.28 -0.30 4.39; O 79: -0.81 2.33 -0.90; O 120: -1.96 -1.47 -1.09; O 105: 2.40 -0.14 -1.47; O 157: 1.89 2.15 0.00; O 121: 2.59 -0.19 1.56; O 90: 1.71 -2.30 -0.25; O 160: -1.97 1.56 3.78; O 96: 0.46 2.35 4.78; O 135: -2.60 -1.00 2.13; Zn 49: -3.19 -0.81 0.25; Ga 41: -1.84 -1.20 5.65; Zn 68: -1.90 -0.41 -2.69; O 103: -0.74 -0.07 -6.34; Zn 66: 3.54 -1.25 2.90; Ga 32: 2.47 1.68 -1.71; O 136: -3.22 1.18 0.36; O 154: -0.26 0.36 -3.43; Ga 26: -0.82 1.73 5.99; Ga 8: -2.61 2.27 -1.03; O 86: 2.94 2.22 3.08; Ga 6: -1.51 -3.23 -1.23; Ga 42: 2.77 -1.97 -1.70; O 78: 1.81 -3.49 4.89; O 94: -0.60 -4.08 3.34; Ga 21: 3.21 0.27 6.02; O 101: -0.23 3.51 1.82", "atoms": [{"line": "O 1s of atom 79", "is": "the most changed O within 4 Å", "neighbours_(and_how_many_O_each_metal_has)": "Ga at 1.81 Å (4 O), Ga at 1.81 Å (4 O)", "from_the_defect_Å": 2.63, "in_the_perfect_film": "Ga at 1.81 Å (4 O), Ga at 1.84 Å (4 O), Zn at 2.05 Å (4 O)", "moved_from_there_Å": 0.86, "initial-state_shift_in_r²SCAN_eV": -0.63, "of_which_the_change_from_the_perfect_film_eV": -0.93, "shift_with_the_hole_eV": {"r²SCAN": -0.73, "LAK": -0.71, "HSE06": -0.76}}, {"line": "Ga 2p of atom 40", "is": "the nearest metal to an H on metal", "neighbours": "O at 1.84, 1.84 and 1.93 Å; H at 1.55 Å; nearest metal Ga at 2.70 Å", "from_the_defect_Å": 1.55, "in_the_perfect_film": "O at 1.83, 1.85, 1.90 and 1.93 Å; nearest metal Ga at 2.77 Å", "moved_from_there_Å": 0.36, "initial-state_shift_in_r²SCAN_eV": -0.21, "of_which_the_change_from_the_perfect_film_eV": -0.62, "shift_with_the_hole_eV": {"r²SCAN": -0.34, "LAK": -0.36, "HSE06": -0.4}}], "other_atoms_within_4_Å": {"columns": "the atom (and its neighbours), its distance from the defect in Å, its initial-state shift in r²SCAN, and the change in that from the perfect film, in eV", "rows": ["O 131 (Ga2Zn) 1.63 0.37 0.85", "O 128 (Ga3) 1.66 0.61 -0.19", "Ga 35 (4 O) 1.74 0.44 0.14", "Ga 20 (4 O) 1.96 0.50 0.37", "Zn 52 (3 O, was 4 O) 2.09 1.03 0.78", "Ga 24 (4 O and 1 H, was 4 O) 2.17 0.31 0.04", "O 106 (Ga2Zn2) 2.20 1.01 0.67", "O 120 (GaZn2) 2.68 -0.52 -0.10", "O 105 (Ga3) 2.82 -0.11 -0.48", "O 157 (Ga2Zn) 2.86 0.04 -0.07", "O 121 (Ga2Zn) 2.87 -0.20 -0.30", "O 90 (Ga2Zn) 2.88 -0.49 -0.34", "O 160 (Ga3) 3.01 0.46 0.04", "O 96 (Ga2Zn) 3.02 0.02 0.29", "O 135 (Ga2Zn) 3.26 0.09 -0.01", "Zn 49 (4 O) 3.30 -0.41 -0.16", "Ga 41 (4 O) 3.30 0.43 0.65", "Zn 68 (4 O) 3.32 -0.26 -0.04", "O 103 (Ga3) 3.35 0.28 -0.09", "Zn 66 (4 O) 3.36 0.36 -0.10", "Ga 32 (4 O) 3.44 -0.03 -0.18", "O 136 (Ga2Zn) 3.45 -0.14 -0.25", "O 154 (Ga2Zn) 3.46 0.14 -0.13", "Ga 26 (4 O) 3.54 -0.13 0.04", "Ga 8 (4 O) 3.61 -0.40 -0.36", "O 86 (Ga3) 3.62 0.09 0.21", "Ga 6 (4 O) 3.77 -0.29 -0.04", "Ga 42 (4 O) 3.80 -0.20 -0.39", "O 78 (GaZn2) 3.83 -0.10 0.42", "O 94 (Ga2Zn) 3.89 0.00 0.51", "Ga 21 (4 O) 3.96 0.02 0.28", "O 101 (Ga3) 3.96 0.61 -0.13"]}, "initial-state_shifts_in_r²SCAN_of_the_cell's_95_O": {"mean_change_from_the_perfect_film_of_the_19_within_4_Å_eV": 0.0, "greatest_eV": {"here": 1.01, "at_the_same_sites_in_the_perfect_film": 0.83}, "number_over_+0.8_eV": {"here": 3, "at_the_same_sites_in_the_perfect_film": 2}}, "rough_addition_to_the_shifts_beside_the_defect_if_it_were_alone,_with_no_background_or_free_carriers,_as_a_point_charge_in_the_film's_calculated_static_permittivity_eV": 0.25, "mean_seconds_for_one_hole_on_16_vCPUs,_with_the_last_two_starting_from_r²SCAN's_orbitals": {"the start in PBEsol": 255, "r²SCAN": 325, "LAK": 318, "HSE06": 2678}, "run_times": ["r²SCAN ground state, with core levels and field gradients, in VASP, 2 runs (168 atoms): 398 to 411 s each on 16 vCPUs (Intel Xeon).", "single points with a core hole in r²SCAN, then LAK, then HSE06, in VASP, 2 runs (168 atoms): 3,553 to 3,600 s each on 16 vCPUs (AMD EPYC, Intel Xeon).", "LAK ground state, with core levels and field gradients, in VASP (168 atoms): 635 s on 16 vCPUs (AMD EPYC).", "HSE06 ground state, with core levels and field gradients, in VASP (168 atoms): 2,368 s on 16 vCPUs (Intel Xeon)."]}